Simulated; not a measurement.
{"formula": "Y3CuGeS7", "space_group": "P6_3", "property": "surface energy and band edges", "of": {"face": "(1 0 -1 0)", "termination": "S, with S at 0.47 Å and Y at 1.02 Å beneath it as cut"}, "method": {"name": "r²SCAN on a slab, with HSE06 for the band edges that are marked so", "program": "dft", "known_error": "In our tests on ten faces, ionisation energies were on average 0.4 eV off in HSE06 and 0.8 in r²SCAN, and up to 1.1 and 1.7 too low (MgO), and seven faces' affinities 0.3 and 0.4 eV off on average, and up to 0.9 and 1.2; the surface energy is untested."}, "notes": ["The cut breaks 13.9 Y–S (2.80 to 3.03 Å) bonds per nm², for the two new faces together.", "The slab is bare and stoichiometric. A learned potential (PET-OMat) chose its cut and starting positions, from which r²SCAN relaxed it, with its middle held. A reconstruction may have been missed.", "The remaining notes are on the crystal's structure and ground state.", "r²SCAN puts Cu's and Ag's filled d levels too high, so such a compound's gap is typically 0.6 to 1.1 eV too narrow, and can close."], "structure": {"cell": {"a": 9.844, "c": 5.855}, "sites": [["Y", "6c", 0.1359, 0.3582, 0], ["Cu", "2a", 0, 0, 0.0673], ["Ge", "2b", "1/3", "2/3", 0.4185], ["S", "2b", "1/3", "2/3", 0.7929], ["S", "6c", 0.0987, 0.577, 0.2593], ["S", "6c", 0.1013, 0.2581, 0.5462]], "relaxed_in": "r²SCAN", "starting_structure": "a calculated one from the Materials Project", "slab": {"atoms": 72, "thickness_A": 25.6, "surface_cell": {"a": 5.86, "b": 9.84, "gamma": 90.0}}}, "values": {"surface_energy_J_per_m2": 0.67, "ionisation_energy_eV": 5.81, "electron_affinity_eV": 3.68, "ionisation_energy_hse06_eV": 6.29, "electron_affinity_hse06_eV": 3.43, "gap_at_face_eV": 2.13, "tensile_surface_stress_averaged_over_directions_N_per_m": 1.0, "outer_atoms_move_out_from_slab_middle_A": {"S": -0.03}}, "ground_state": {"method": "r²SCAN", "program": "dft", "energy_above_hull_meV_per_atom": 0, "magnetic_order": "none"}, "notes_on_the_results": {"notes": ["Another cut of this face gives 0.72 J/m²."]}, "run_times": {"this_property": ["The learned potential PET-OMat, first guess at the structure, which DFT may not use (24 atoms): 8 s on 4 vCPUs (Intel Xeon).", "The learned potential PET-OMat, screening and relaxations of candidate slabs, 4 runs (at most 128 atoms): from 74 s (1 face) to 9.3 min (14 faces) on 16 vCPUs (AMD EPYC), summing to 15 min.", "r²SCAN relaxation in a fixed cell, 7 runs (cell with vacuum): from 24 s (48 atoms, 6 k-points, 5 steps) to 93 s (72 atoms, 9 k-points, 7 steps) on 16 vCPUs (AMD EPYC), summing to 5.7 min.", "r²SCAN single point, 23 runs: from 13 s (48 atoms, 6 k-points, cell with vacuum) to 8.2 min (120 atoms, 25 k-points, cell with vacuum) on 16 vCPUs (AMD EPYC), summing to 42 min.", "r²SCAN single point, 5 runs (24 atoms): from 17 s (45 k-points) to 41 s (28 k-points) on 4 vCPUs (AMD EPYC), summing to 2.4 min.", "r²SCAN single point with band energies, 2 runs (72 atoms, 12 k-points, bands at 18 k-points, cell with vacuum): 2.2 min each on 16 vCPUs (AMD EPYC).", "r²SCAN single point with band energies (24 atoms, 36 k-points, bands at 1 k-point): 26 s on 4 vCPUs (AMD EPYC).", "HSE06 single point with band energies (24 atoms, 36 k-points, bands at 3 k-points): 63 s on 16 vCPUs (AMD EPYC).", "HSE06 single point, 3 runs (48 atoms, cell with vacuum): from 99 s (6 k-points) to 2.9 min (9 k-points) on 16 vCPUs (AMD EPYC), summing to 6.3 min.", "Together these used 20 vCPU-hours.", "These runs were for 8 cuts of its faces together."]}}